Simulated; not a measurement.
{"formula": "La3Rh2Sn7", "space_group": "Cmmm", "property": "Bader charges", "method": {"name": "r²SCAN, with Bader's analysis of the density", "program": "our DFT code", "known_error": "In our tests on over 100 crystals, our DFT code's and VASP's mean charges of an element differed by 0.01 e in the median, and by about 0.3 e at most, in perchlorates, where our DFT code's match a calculation with all the electrons."}, "notes": ["Sites are numbered by element in the order of the structure's list, and are given only where an element's atoms differ by 0.05 e or more.", "A Bader charge is not an oxidation state: in a salt it's usually smaller, and in an alloy it also counts how the atoms share the space.", "Our own script averages the atoms' charges, and gives any maximum of the density on a bond between two like atoms of a non-metal or metalloid to those atoms.", "Electrons between the atoms, as in an electride, count as an atom's unless the density has a maximum there.", "The values leave out spin–orbit coupling."], "structure": {"cell": {"a": 4.676, "b": 28.278, "c": 4.667}, "sites": [["La", "2a", 0, 0, 0], ["La", "4j", 0, 0.3173, 0.5], ["Rh", "4i", 0, 0.1287, 0], ["Sn", "2c", 0.5, 0, 0.5], ["Sn", "4i", 0, 0.2198, 0], ["Sn", "4i", 0, 0.4125, 0], ["Sn", "4j", 0, 0.0869, 0.5]], "relaxed_in": "r²SCAN", "starting_structure": "a calculated one from the Alexandria database"}, "values": {"mean_charges_e": {"La": 1.45, "Rh": -1.1, "Sn": -0.31}, "charges_of_unlike_sites_e": {"La1": 1.35, "La2": 1.51, "Sn1": -0.43, "Sn2": -0.67, "Sn3": -0.09, "Sn4": -0.09}, "mean_basin_volumes_Å3": {"La": 24.0, "Rh": 22.8, "Sn": 27.3}}, "ground_state": {"method": "r²SCAN", "program": "our DFT code", "energy_above_hull_meV_per_atom": 1, "magnetic_order": "none"}, "run_times": {"this_property": ["Our DFT code, r²SCAN single point with Bader charges (12 atoms, 288 k-points): 23 s on 16 vCPUs (AMD EPYC)."]}}